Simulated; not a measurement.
{"formula": "Li3GaAs2", "space_group": "Ibam", "property": "refractive index and optical absorption", "method": {"name": "r²SCAN by independent particles, moved to HSE06's gap, without excitons, local fields, phonons or spin–orbit coupling", "program": "dft", "known_error": "In our tests on 54 crystals with direct gaps over 1.2 eV, it missed the refractive index measured below the gap by 3% on average, while Abbe numbers were about a quarter too high, and absorption near the edge was often only half the measured."}, "notes": ["Coordinates of k are in the reciprocal axes of the conventional cell."], "caution": "Some of these results are doubtful; see the notes after them.", "structure": {"cell": {"a": 5.407, "b": 12.939, "c": 6.175}, "sites": [["Li", "4a", 0, 0, 0.25], ["Li", "8j", 0.239, 0.1806, 0], ["Ga", "4b", 0.5, 0, 0.25], ["As", "8j", 0.2337, 0.3827, 0]], "relaxed_in": "r²SCAN", "starting_structure": "a calculated one from the Open Quantum Materials Database"}, "values": {"refractive_index_at_long_wavelengths": 3.04, "electronic_permittivity": 9.26, "refractive_index_at_589_nm": 3.67, "refractive_index_at_589_nm_by_polarisation": {"along a": 3.53, "along b": 3.35, "along c": 4.07}, "birefringence_at_long_wavelengths": 0.359, "birefringence_at_589_nm": 0.72, "abbe_number": null, "onset_of_direct_absorption_at_1_per_μm_eV": 1.99, "onset_above_band_gap_eV": 1.39, "onset_of_direct_absorption_at_10_per_μm_eV": 2.37, "direct_absorption_at_589_nm_per_μm": 1.3, "efficiency_of_an_ideal_solar_cell_0.5_μm_thick_by_direct_absorption_percent": 5.8}, "ground_state": {"method": "r²SCAN", "program": "dft", "energy_above_hull_meV_per_atom": 59, "magnetic_order": "none"}, "notes_on_the_results": {"notes": ["Every transition is moved up by 0.25 eV, which makes the least direct gap 0.98 eV, as in HSE06. The band gap in HSE06 is 0.60 eV, and without phonons nothing is absorbed between the two.", "The transition across r²SCAN's least direct gap, at the zone-boundary point k = (0, 1, 0), is forbidden or nearly so: its Kane energy 2|p|²/m is under 0.01 eV. The first transition at that point whose mean Kane energy is 1 eV or more lies 1.68 eV higher.", "Direct absorption that is under 1 per μm, but can still matter in a thick piece, begins at the least direct gap of 0.98 eV.", "Some polarisation reaches 1 per μm at 1.87 eV, and at 2.21 eV all of them do, a spread of 0.34 eV. By axis, it is first reached at 1.87 eV along a, 2.21 eV along b and 2.05 eV along c.", "Up to 8 eV, the mean ε₂, smoothed by 0.1 eV, has a peak of 16 at 4.8 eV.", "Light of 589 nm lies above the direct gap, so the index there is the real part of a complex one, which we haven't tested and which can change fast with the wavelength. The mean index rises by 0.3525 from 656 to 486 nm, for an Abbe number of 7.6, which doesn't count, since the crystal absorbs at or near those wavelengths.", "Sunlight (AM1.5G) offers 62.1 mA/cm² above the band gap of 0.60 eV, of which a film 500 nm thick on a mirror, with no reflection at its front, absorbs 20.6 by direct transitions. With only the radiative loss of a perfect absorber with that gap, a film's efficiency would be 5.8%. With so indirect a gap a real film also absorbs with a phonon's help, as silicon does, and could be far more efficient.", "Spin–orbit coupling, which is left out, narrows the band gap by 0.08 eV, and may move the onsets by as much.", "The onsets share the error of HSE06's gap. In our tests on 27 semiconductors to which it gave under 1 eV, HSE06 missed the measured gap by 0.2 eV on average.", "The remaining notes are on the crystal's structure and ground state.", "The crystal lies 59 meV per atom above another structure of this formula, one from our own calculations in space group I-42d.", "In r²SCAN, a gap as narrow as this crystal's is often half the real one, or less."]}, "run_times": {"this_property": ["HSE06 single point with band energies (12 atoms, 75 k-points, bands at 3 k-points): 21 s on 16 vCPUs (AMD EPYC).", "r²SCAN single point with independent-particle optics (12 atoms, 147 k-points, 96 bands, k·p interpolation between the k-points): 47 s on 4 vCPUs (AMD EPYC).", "r²SCAN single point with independent-particle optics (12 atoms, 147 k-points, 1 k-point for the optics, 17 empty bands): 16 s on 4 vCPUs (AMD EPYC).", "Together these used 9.8 vCPU-minutes."]}}